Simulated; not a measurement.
{"formula": "CaIrSb2", "space_group": "P4/nmm", "property": "electric field gradients and quadrupole couplings", "method": {"name": "r²SCAN", "program": "dft", "known_error": "These runs use's own PAW data, which differ from the ground state's."}, "notes": ["The gradients are for atoms at rest. Vzz is the tensor's principal value of largest size. A coupling is the size of eQVzz/h, for the isotope's tabulated quadrupole moment Q (Stone, IAEA, INDC(NDS)-0833, 2021). A site's number counts its element's sites in the structure's order.", "Spin–orbit coupling is left out, which can move the gradients at and beside Ir and Sb. In our tests it moved some heavy elements' by next to nothing, and Bi's in Bi₂Se₃ by over half."], "caution": "Some of these results are doubtful; see the notes after them.", "values": {"sites": {"Ca": {"Vzz_1e21_V_per_m2": -1.1, "asymmetry": 0.0, "isotope": "43Ca", "quadrupole_coupling_size_MHz": 1.08, "highest_NQR_line_MHz": 0.232}, "Ir": {"Vzz_1e21_V_per_m2": -3.95, "asymmetry": 0.0, "Vzz_axis": "along c", "isotope": "191Ir", "quadrupole_coupling_size_MHz": 77.9, "highest_NQR_line_MHz": 38.9}, "Sb1": {"Vzz_1e21_V_per_m2": -39.2, "asymmetry": 0.0, "isotope": "121Sb", "quadrupole_coupling_size_MHz": 515, "highest_NQR_line_MHz": 155}, "Sb2": {"Vzz_1e21_V_per_m2": -5.21, "asymmetry": 0.0, "isotope": "121Sb", "quadrupole_coupling_size_MHz": 68.4, "highest_NQR_line_MHz": 20.5}}}, "structure": {"origin_choice": 2, "cell": {"a": 4.315, "c": 10.175}, "sites": [["Ca", "2c", 0.25, 0.25, 0.2543], ["Ir", "2a", 0.75, 0.25, 0], ["Sb", "2b", 0.75, 0.25, 0.5], ["Sb", "2c", 0.25, 0.25, 0.8497]], "relaxed_in": "r²SCAN", "starting_structure": "a calculated one from the Alexandria database"}, "ground_state": {"method": "r²SCAN", "program": "dft", "energy_above_hull_meV_per_atom": 112, "magnetic_order": "none"}, "notes_on_the_results": {"notes": ["By Löwdin's projections in the DFT code, Ir's d orbitals hold 8.19 electrons, and dxy + dx²−y² − (dxz + dyz)/2 − dz² is −0.17, with z along the axis of Vzz. These counts move charge from anions to cations, so they compare only between sites with like neighbours, and to about 0.03 electron. A positive imbalance makes Vzz more positive, but uneven p orbitals, which aren't counted, often outweigh it.", "The gradient at Ir is less sure than the known error says.", "At Ca, Sb1 and Sb2, a coarser mesh of k-points may change the gradient by up to a quarter, or by 0.04 × 10²¹ V/m² where it is small."]}, "run_times": {"this_property": ["r²SCAN single point with electric field gradients (8 atoms, 2,048 k-points): 48 s on 4 vCPUs (Intel Xeon).", "r²SCAN single point with electric field gradients on a coarser k-mesh as a check (8 atoms, 968 k-points): 42 s on 4 vCPUs (Intel Xeon).", "r²SCAN single point (8 atoms, 486 k-points): 17 s on 4 vCPUs (AMD EPYC).", "Together these used 7.1 vCPU-minutes."]}}